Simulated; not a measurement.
{"formula": "Rb2PmPuTe4", "space_group": "P2/m", "property": "magnetic ground state among collinear orders", "method": {"name": "r²SCAN+rVV10", "program": "our DFT code", "known_error": "On compounds of Ce, Yb and the actinides in our tests, it told rightly whether a magnet has a net moment or is an antiferromagnet in 29 of 41, and gave moments to 30 of 43 that have no magnetic order."}, "notes": ["The moments are spins alone, and a site's is that within a sphere whose radius is about 0.4 of its atom's shortest bond.", "The values with spin–orbit coupling rest on a further run, with no atom moved and the spins started along c. All the others leave it out. That run, and the one without it on the same k-points, are VASP's in r²SCAN, since our DFT code can't add it with our PAW files that hold 4f electrons in the core. VASP's hold them there too. A small change in an actinide's spin doesn't show that the coupling matters little.", "Pm is calculated as trivalent, with its 4f electrons held in the core, so their moment and levels are left out. Its PAW file is pslibrary's, regenerated with an added f projector that was set by agreement with VASP.", "A partly filled 5f shell has several states in r²SCAN, and a calculation can end in one that is up to 0.1 eV per atom above the lowest, with another gap and another ranking of the magnetic orders.", "The moments on plutonium are the spins alone, without the orbital moment, which opposes the spin and is usually as large or larger. The real moments on plutonium, and their order, may be quite different, or they may vanish. With five 5f electrons plutonium's real moment is about 1 μB at most, and with six it is zero, so a larger spin here doesn't mean a larger real moment.", "With moments on an open 5f shell, the gap in r²SCAN+rVV10 was typically one to two thirds of HSE06's in our tests, both without spin–orbit coupling, which may narrow them.", "With spin–orbit coupling a gap in r²SCAN+rVV10 is usually too narrow, so it needn't be nearer the real one than the gap without.", "The ground state's values with spin–orbit coupling are our DFT code's without it, plus the changes that VASP finds in r²SCAN, since our DFT code can't add it with our PAW files that hold 4f electrons in the core."], "caution": "Some of these results are doubtful; see the notes after them.", "structure": {"cell": {"a": 7.929, "b": 4.619, "c": 8.818, "beta": 107.64}, "sites": [["Rb", "1a", 0, 0, 0], ["Rb", "1e", 0.5, 0.5, 0], ["Pm", "1f", 0, 0.5, 0.5], ["Pu", "1g", 0.5, 0, 0.5], ["Te", "2m", 0.236, 0, 0.7061], ["Te", "2n", 0.2659, 0.5, 0.2954]], "relaxed_in": "r²SCAN+rVV10", "starting_structure": "a calculated one from the Alexandria database"}, "values": {"magnetic_order_without_4f_moments": "antiferromagnetic", "kind_of_order_is_decided_in_this_method": true, "net_moment_without_4f_moments_μB_per_formula_unit": 0.0, "site_moments_without_4f_moments_μB": {"Pu": [4.97, -4.97]}, "with_spin_orbit": {"sizes_of_spin_moments_without_4f_moments_μB": {"Pu": 4.8}}, "without_it_on_the_same_k_points": {"sizes_of_spin_moments_without_4f_moments_μB": {"Pu": 4.95}}, "list_of_orders": [{"order": "the ground state's order (spins opposed in all of the Pu–Pu pairs at 4.62 Å, all at 7.93 Å and all at 8.82 Å)", "energy_meV_per_magnetic_atom": -1.8}, {"order": "spins opposed in all of the Pu–Pu pairs at 4.62 Å, all at 7.93 Å and none at 8.82 Å", "energy_meV_per_magnetic_atom": -1.8}, {"order": "spins opposed in none of the Pu–Pu pairs at 4.62 Å, none at 7.93 Å and all at 8.82 Å", "energy_meV_per_magnetic_atom": -0.4}, {"order": "spins opposed in none of the Pu–Pu pairs at 4.62 Å, all at 7.93 Å and none at 8.82 Å", "energy_meV_per_magnetic_atom": -0.3}, {"order": "parallel spins", "energy_meV_per_magnetic_atom": 0}]}, "ground_state": {"method": "r²SCAN+rVV10", "program": "our DFT code", "energy_above_hull_meV_per_atom": 0}, "notes_on_the_results": {"notes": ["By their coarse meshes of k-points, the list's energies can be several meV off.", "Spins are opposed in all of the Pu–Pu pairs at 4.62 Å. The spins form alternating (1 1 −1) layers, 3.8 Å apart.", "This is the lowest state found from eight collinear starts. The list's distances and energies, per Pu, are from rougher runs with fewer k-points, on the structure relaxed from parallel spins. With the full k-points, and relaxed only where that promised a gain, this state lies 1.8 meV per Pu below parallel spins. Relaxing this order promised next to no gain, so its structure is the one to which the parallel start relaxed. The list leaves out further states, from 0.0 up.", "The ground state's band edges weren't searched for again with spin–orbit coupling, so its gap with that may be too wide."]}}